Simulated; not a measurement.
{"formula": "Ca2Ni4As3P", "space_group": "P-4m2", "property": "Bader charges", "method": {"name": "r²SCAN, with Bader's analysis of the density", "program": "our DFT code", "known_error": "In our tests on over 100 crystals, our DFT code's and VASP's mean charges of an element differed by 0.01 e in the median, and by about 0.3 e at most, in perchlorates, where our DFT code's match a calculation with all the electrons."}, "notes": ["Sites are numbered by element in the order of the structure's list, and are given only where an element's atoms differ by 0.05 e or more.", "A Bader charge is not an oxidation state: in a salt it's usually smaller, and in an alloy it also counts how the atoms share the space.", "Our own script averages the atoms' charges, and gives any maximum of the density on a bond between two like atoms of a non-metal or metalloid to those atoms.", "Electrons between the atoms, as in an electride, count as an atom's unless the density has a maximum there."], "structure": {"cell": {"a": 4.08, "c": 9.451}, "sites": [["Ca", "2g", 0, 0.5, 0.2533], ["Ni", "1a", 0, 0, 0], ["Ni", "1b", 0.5, 0.5, 0], ["Ni", "2g", 0, 0.5, 0.6148], ["As", "1c", 0.5, 0.5, 0.5], ["As", "2g", 0, 0.5, 0.8662], ["P", "1d", 0, 0, 0.5]], "relaxed_in": "r²SCAN", "starting_structure": "a calculated one from the Alexandria database"}, "values": {"mean_charges_e": {"Ca": 1.41, "Ni": -0.09, "As": -0.62, "P": -0.59}, "charges_of_unlike_sites_e": {"Ni1": -0.04, "Ni2": -0.04, "Ni3": -0.14, "As1": -0.34, "As2": -0.76}, "mean_basin_volumes_Å3": {"Ca": 12.7, "Ni": 13.4, "As": 20.2, "P": 17.8}}, "ground_state": {"method": "r²SCAN", "program": "our DFT code", "energy_above_hull_meV_per_atom": 38, "magnetic_order": "none"}, "run_times": {"this_property": ["Our DFT code, r²SCAN single point with Bader charges (10 atoms, 576 k-points): 54 s on 4 vCPUs (AMD EPYC)."]}}